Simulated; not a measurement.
{"film": "amorphous CaMgSi₂O₆", "guest": "Zn", "method": "Plane-wave PAW DFT in our DFT code, at Γ, in fixed periodic cells with one added atom of the guest. Many starts were proposed by a learned potential, and r²SCAN found every structure here, with a cutoff of 330 eV, coarse grids and a held total spin. Energies are single points at those structures, with a free spin and the program's search for lower electronic states, in r²SCAN, r²SCAN+rVV10 and PBEsol at 570 eV, and in HSE06 and DD-PBE0 at 510 eV. (The cutoffs are smooth, and the program's warnings quote their upper ends, 10% higher.) Another method may prefer another site, spin or path than r²SCAN's. DD-PBE0 is PBE0 with 1/ε∞ of exact exchange, here 0.38. A full shell with a wide gap was tested for a magnetic state only in r²SCAN. There is no spin–orbit coupling, and no thermal or zero-point term. A cell's highest filled and lowest empty Kohn–Sham levels are given where they lie at the guest, shifted for its images, which can put them outside the gap.", "cells": "The film is modelled by 6 periodic cells, with no surface, which were chosen from 8 for a low energy, a wide gap and few dangling bonds. First the learned potential PET-MAD-S 1.6 quenched them from the melt at a median rate of about 70 K/ps, with springs to keep hot anions from pairing. r²SCAN, in an earlier build of our DFT code, then aged each by keeping whichever of over 100 local disturbances lowered it, and r²SCAN+rVV10 relaxed it to zero stress. This record uses 2 of them.", "check_against_measurements": "We found no measured energy of solution or charge level to check these against. Ten ions' bonds in silica, two silicate glasses and As₂Se₃ were a mean of 3.7% from those in X-ray absorption, and mostly too long, which missed our mark of 3%. The measured ions have compensating charges nearby, which these lack, and six are in a glass of another composition.", "known_errors": "Cells scatter by a median 0.14 eV, and in 10 trials another seed's first search moved the stablest energy by a mean of 0.15 eV (each about 6% of a typical one), and at worst by 0.65 eV. In cells four times as large, 9 energies at charge +1 moved by a mean of 0.02 eV (about 1%), 16 at +2 by 0.10 eV (2%), and 10 at higher charges by 0.25 eV (5%), and at worst by 0.53 eV. About a tenth of charged sites have a potential that is centred away from the guest, and can be further off. VASP's r²SCAN, at the same structures, differed from 21 energies of solution by a mean of 0.04 eV (1.5%). A search twice as hard found a site over 0.1 eV lower for 16 of 81 charges, and ended that much higher for 3. Real films have rarer and deeper sites, and other defects, than a few small cells do, and their density may differ.", "film_alone": {"atoms_in_a_cell": {"Ca": 11, "Mg": 11, "O": 66, "Si": 22}, "density_g_per_cm3": 2.88, "r²SCAN_permittivity_at_Γ_as_a_median_of_three_cells": {"static": 7.91, "optical": 2.63}, "gap_at_Γ_eV": {"r²SCAN": 4.8, "r²SCAN+rVV10": 4.7, "PBEsol": 4.13, "HSE06": 5.9, "DD-PBE0": 7.95}}, "definitions": "An energy of solution is that of moving one atom from its own crystal (hcp Zn, relaxed in each semilocal method on a dense mesh), or from the vacuum, to the lowest site found in a cell. Any electrons go to or from the middle of that method's gap. A real contact sets another Fermi level, and each eV higher adds the charge × 1 eV, so a negative energy needn't mean that the metal dissolves. A charge is the whole cell's, and needn't be the guest's oxidation state. Its images are corrected by Kumagai and Oba's scheme. Charges from 0 to +2 were tried. A learned potential relaxed over 100 starts in a cell, in its voids and its bonds, and at each charge r²SCAN relaxed the lowest few and some others. In cell 1 r²SCAN also started from low sites found there for Ti, Ru and Mo. In cell 2 r²SCAN also started from low sites found there for Mo, Co and Cu. The guest replaces no atom, so a slow reaction with the film could end lower. A charge has values only if r²SCAN leaves no loose electron, hole or spin in the film in at least half of the cells, though the film's own bonds may take up or give a pair of electrons. A level under 0 or over the gap lies in a band. Two of the film's atoms count as bonded up to 0.33 Å over their covalent radii's sum, unless both are Si, Ge, B or P and they share two or more N, O or C neighbours. A bond is listed as broken or made only if their distance also changes by over 0.5 Å, and a metal's contacts with metals, Si or Ge aren't listed.", "stablest_charge_at_mid-gap": {"r²SCAN": "+2", "r²SCAN+rVV10": "+2", "PBEsol": "+2", "HSE06": "+2", "DD-PBE0": "+2"}, "mean_charge_levels_over_the_valence_edge_eV": {"r²SCAN": {"+2/0": 3.35}, "r²SCAN+rVV10": {"+2/0": 3.34}, "PBEsol": {"+2/0": 2.95}, "HSE06": {"+2/0": 4.24}, "DD-PBE0": {"+2/0": 5.55}}, "methods_agree_on": {"the_stablest_charge": true, "the_sign_from_its_crystal": false, "the_sign_from_the_free_atom": true}, "by_charge": {"0": {"mean_from_its_crystal_eV": {"r²SCAN": 1.84, "r²SCAN+rVV10": 1.74, "PBEsol": 1.8}, "mean_from_the_free_atom_eV": {"r²SCAN": 0.36, "r²SCAN+rVV10": 0.05, "PBEsol": 0.22, "HSE06": 0.83, "DD-PBE0": 0.75}, "r²SCAN_lowest_sites": {"cell 1": {"from_its_crystal_eV": 1.89, "film's_bonds_changed": {"broken": {"Ca–O": 19, "Mg–O": 12, "Si–O": 4}, "made": {"Ca–O": 18, "Mg–O": 14, "Si–O": 3}}, "neighbours_Å": "O 1.92, O 1.97, Si 2.26", "guest's_Bader_charge_e": 0.77, "cell's_moment_μB": 0, "highest_filled_level": {"over_the_film's_valence_edge_eV": 1.57, "share_on_the_guest": 0.23}}, "cell 2": {"film's_bonds_changed": {"broken": {"Mg–O": 2}, "made": {"Ca–O": 2, "Mg–O": 2}}, "guest's_Bader_charge_e": 0.04, "cell's_moment_μB": 0, "highest_filled_level": {"over_the_film's_valence_edge_eV": 1.76, "share_on_the_guest": 0.44}}}}}, "run_times": ["the guest's starting places, by geometry alone, 2 runs: 17 s each on 4 vCPUs (Intel Xeon).", "relaxations with a learned potential, and not DFT, 12 runs (111 atoms): 4 to 38 s each on one shared H100.", "relaxations at each charge, in r²SCAN at the searches' cutoff, in our DFT code, 2 runs (111 atoms): 896 to 1,478 s each on 8 vCPUs (AMD EPYC, Intel Xeon).", "relaxations at each charge, in r²SCAN at the searches' cutoff, in our DFT code, 8 runs (111 atoms): 64 to 377 s each on 4 vCPUs (AMD EPYC, AMD EPYC 9755).", "relaxations of the film with the guest taken out, in r²SCAN at the searches' cutoff, in our DFT code, 4 runs (110 atoms): 134 to 345 s each on 4 vCPUs (AMD EPYC 9755).", "single points in r²SCAN, with the search for lower states, in our DFT code, 4 runs (110 atoms): 46 to 128 s each on 8 vCPUs (AMD EPYC 9755).", "single points in r²SCAN, then r²SCAN+rVV10, then PBEsol, with the search for lower states, in our DFT code, 8 runs (110 to 111 atoms): 50 to 349 s each on 8 vCPUs (AMD EPYC, AMD EPYC 9755, Intel Xeon).", "single points in HSE06, then DD-PBE0, with the search for lower states, in our DFT code, 2 runs (110 atoms): 20 to 23 s each on one H200.", "single points in HSE06, then DD-PBE0, with the search for lower states, in our DFT code, 6 runs (111 atoms): 15 to 28 s each on one H100.", "the free atom in r²SCAN, in our DFT code (1 atoms): 19 s on 8 vCPUs (AMD EPYC).", "the free atom in r²SCAN+rVV10, in our DFT code (1 atoms): 18 s on 8 vCPUs (AMD EPYC).", "the free atom in PBEsol, in our DFT code (1 atoms): 8 s on 8 vCPUs (AMD EPYC).", "the free atom in HSE06, in our DFT code (1 atoms): 29 s on 8 vCPUs (AMD EPYC).", "the free atom in DD-PBE0, in our DFT code (1 atoms): 70 s on 8 vCPUs (Intel Xeon).", "the guest's own crystal, relaxed in r²SCAN, in our DFT code (2 atoms): 11 s on 8 vCPUs (AMD EPYC).", "the guest's own crystal, relaxed in r²SCAN+rVV10, in our DFT code (2 atoms): 12 s on 8 vCPUs (AMD EPYC).", "the guest's own crystal, relaxed in PBEsol, in our DFT code (2 atoms): 8 s on 8 vCPUs (AMD EPYC)."]}